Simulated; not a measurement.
{"formula": "NiU2O6", "space_group": "P321", "property": "effective masses", "method": {"name": "r²SCAN+U without spin–orbit coupling or phonons, as the bare bands' conductivity masses, averaged over each edge's carriers at 300 K", "program": "The DFT code and BoltzTraP2 26.3.1"}, "notes": ["A carrier's mass is the harmonic mean over directions.", "The distance to the next band is the least at one k-point, among the states within 0.1 eV of the edge.", "A density-of-states mass is that of one band with both spins which would hold as many carriers.", "The moments are held in their order, which a real crystal may have lost at 300 K. Another order, even of nearly the same energy, can halve or double a heavy mass.", "Values are capped at 50 mₑ. A heavier mass is only rough, and the interpolation's noise can make it far too light.", "These masses can depend strongly on the U, and with the same U two codes differed by a quarter in one of our tests. Real carriers in such a crystal may hop as small polarons, which are left out.", "In reality an actinide's 5f bands are much changed by spin–orbit coupling and by correlation, which are left out, so the figures for any edge that is made of them are only a rough guide.", "The remaining notes are on the crystal's structure and ground state.", "The ground state's moments on uranium are the spins alone, without the orbital moments that spin–orbit coupling brings. The real moments on uranium, and their order, may be quite different, or they may vanish.", "In our tests on oxides, the gap in r²SCAN with a U missed measured ones by 0.5 eV on average, and was about as often too wide as too narrow.", "With spin–orbit coupling a gap in r²SCAN+U is usually too narrow, so it needn't be nearer the real one than the gap without.", "r²SCAN+U can choose the wrong magnetic order, or give one to a crystal that really has none."], "caution": "Some of these results are doubtful; see the notes after them.", "values": {"electron_mass_mₑ": 17, "electron_masses_by_direction_mₑ": {"in the ab plane": 22, "along c": 11}, "electron_density_of_states_mass_mₑ": 16, "effective_density_of_conduction_states_at_300_K_per_cm3": 1.6e+21, "conduction_bottom_at": "H", "distance_to_the_next_conduction_band_of_its_spin_eV": 0.0, "distance_to_the_conduction_bottom_of_the_other_spin_eV": 0.01, "hole_mass_mₑ": "over 50", "hole_masses_by_direction_mₑ": {"in the ab plane": "over 50", "along c": 46}, "hole_density_of_states_mass_mₑ": 22, "effective_density_of_valence_states_at_300_K_per_cm3": 2.7e+21, "valence_top_at": "K", "distance_to_the_next_valence_band_of_its_spin_eV": 0.0, "distance_to_the_valence_top_of_the_other_spin_eV": 0.1}, "structure": {"cell": {"a": 9.066, "c": 5.031}, "sites": [["Ni", "1a", 0, 0, 0], ["Ni", "2d", "1/3", "2/3", 0.4958], ["U", "3e", 0.356, 0, 0], ["U", "3f", 0.6904, 0, 0.5], ["O", "6g", 0.097, 0.2209, 0.224], ["O", "6g", 0.1136, 0.5695, 0.2658], ["O", "6g", 0.2208, 0.4468, 0.7272]], "relaxed_in": "r²SCAN+U (U = 2.4 eV on Ni and 1 eV on uranium)", "starting_structure": "a calculated one from the Materials Project"}, "ground_state": {"method": "r²SCAN+U", "program": "dft", "energy_above_hull_meV_per_atom": 0, "magnetic_order": "ferrimagnetic"}, "notes_on_the_results": {"notes": ["Holes, whose edge lies at K: 970 mₑ in the ab plane and 46.2 along c, with a harmonic mean of 130. Their density-of-states mass, that of one band with both spins which would hold as many carriers as all their valleys do, is 22.4 mₑ. At the edge's own wavevector, the next band of its spin lies 0.03 eV lower. Among the states within 0.1 eV of the edge, that vertical distance falls to zero. The other spin's edge lies about 0.10 eV lower.", "HSE06 puts the conduction bottom at L, so the electrons' masses may differ from these."], "on_the_method": {"known_error": "We have no test on magnets or on bands as narrow as its electrons' and holes', whose masses depend strongly on the functional and the U, and whose real carriers often hop as small polarons."}}, "run_times": {"this_property": ["r²SCAN+U single point with band energies, 6 runs (27 atoms, 128 k-points, spin-polarised): from 96 s (bands at 27 k-points) to 5.0 min (bands at 160 k-points) on 16 vCPUs (AMD EPYC), summing to 24 min.", "BoltzTraP2, band interpolation and Boltzmann transport (27 atoms, 38 bands, 113 irreducible k-points): 9 s on 4 vCPUs (Intel Xeon).", "Together these used 6.4 vCPU-hours."]}}